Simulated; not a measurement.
{"formula": "CsTlPdCl4", "space_group": "Pmmm", "property": "spin–orbit splittings at the band edges", "method": {"name": "r²SCAN with spin–orbit coupling", "program": "dft", "known_error": "In our tests on 11 semiconductors with no atom heavier than tellurium, r²SCAN's split-off energies were typically 5% under the measured ones (in Carrier and Wei, arXiv:cond-mat/0403409), while its gaps are usually too narrow, and its spin splittings have had only one test against measurement (Sakano et al., arXiv:1205.3005)."}, "notes": ["The bands, and so the gap, were made self-consistent with spin–orbit coupling, with no atom moved.", "The crystal has an inversion, which with time reversal keeps every level twofold, so no band's spins are split.", "Coordinates of k are in the reciprocal axes of the conventional cell.", "The remaining notes are on the crystal's structure and ground state.", "In our tests on compounds of Rh, Ir, Pd, Pt or Au with oxygen or a halogen, the gap in r²SCAN+rVV10 was typically 30 to 50% narrower than HSE06's, which may itself be too wide."], "values": {"r²SCAN_gap_without_the_coupling_eV": 1.67, "r²SCAN_gap_with_the_coupling_eV": 1.64, "valence_top_at": "zone-boundary point k = (0.5, 0.5, 0)", "conduction_bottom_at": "zone-boundary point k = (0, 0.5, 0.5)", "valence_spin_splitting_meV": 0, "valence_spin_splitting_coefficient_α_eV_Å": 0, "conduction_spin_splitting_meV": 0, "conduction_spin_splitting_coefficient_α_eV_Å": 0}, "structure": {"cell": {"a": 4.326, "b": 7.014, "c": 7.562}, "sites": [["Cs", "1a", 0, 0, 0], ["Tl", "1g", 0, 0.5, 0.5], ["Pd", "1d", 0.5, 0, 0.5], ["Cl", "4v", 0.5, 0.2353, 0.285]], "relaxed_in": "r²SCAN+rVV10", "starting_structure": "a calculated one from the Open Quantum Materials Database"}, "ground_state": {"method": "r²SCAN+rVV10", "program": "dft", "energy_above_hull_meV_per_atom": 26, "magnetic_order": "none"}, "notes_on_the_results": {"notes": ["Without the coupling, the valence edge at the zone-boundary point k = (0.5, 0.5, 0) has three levels within 327 meV. With it, the second pair of levels there lies 175 meV lower than the first, and the third 445 meV lower. The closest fit to one threefold level has a split-off energy of 282 meV. That doesn't count as a value, since levels so far apart may be unrelated, and fit by chance.", "Without the coupling, the conduction edge isn't a threefold level that lies clear of the other bands, so it gets no split-off energy."]}, "run_times": {"this_property": ["r²SCAN single point, 2 runs (7 atoms): 10 s (54 k-points) and 18 s (168 k-points) on 4 vCPUs (Intel Xeon).", "r²SCAN single point with band energies, 3 runs (7 atoms, 54 k-points): from 9 s (bands at 7 k-points) to 23 s (bands at 70 k-points) on 4 vCPUs (Intel Xeon), summing to 42 s.", "r²SCAN+SOC single point with band energies (7 atoms, 54 k-points, with a search for the band edges over many further k-points): 10 s on 16 vCPUs (Intel Xeon).", "Together these used 7.3 vCPU-minutes."]}}